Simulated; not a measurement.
{"formula": "TaAgAu4", "space_group": "P4/mmm", "property": "Mössbauer parameters", "of": {"nucleus": "197Au"}, "method": {"name": "r²SCAN", "program": "dft", "known_error": "Those of linear gold(I) were 11 to 38% too small, and those of square-planar gold(III) up to 1.9 mm/s off, most of all where the measured one is near zero."}, "notes": ["Spin–orbit coupling is left out, which can move the gradients at and beside Ta and Au. In our tests it moved some heavy elements' by next to nothing, and Bi's in Bi₂Se₃ by over half.", "The line was fitted to shifts from −1.47 to +2.45 mm/s, so one outside that range may be further off."], "structure": {"cell": {"a": 2.928, "c": 12.198}, "sites": [["Ta", "1a", 0, 0, 0], ["Ag", "1d", 0.5, 0.5, 0.5], ["Au", "2g", 0, 0, 0.3338], ["Au", "2h", 0.5, 0.5, 0.1609]], "relaxed_in": "r²SCAN", "starting_structure": "a calculated one from the Alexandria database"}, "values": {"sites": {"Au1": {"isomer_shift_mm_per_s": null, "quadrupole_splitting_mm_per_s": 0.6, "Vzz_1e21_V_per_m2": 5.63, "asymmetry": 0, "Vzz_axis": "along c"}, "Au2": {"isomer_shift_mm_per_s": null, "quadrupole_splitting_mm_per_s": -0.8, "Vzz_1e21_V_per_m2": -7.52, "asymmetry": 0, "Vzz_axis": "along c"}}}, "ground_state": {"method": "r²SCAN", "program": "dft", "energy_above_hull_meV_per_atom": 14, "magnetic_order": "none"}, "notes_on_the_results": {"notes": ["The parameters are for atoms at rest. Velocities are for the γ ray of 77.3 keV. The splitting has the sign of eQVzz, for the ground level's tabulated quadrupole moment Q of +547 mb (Stone, IAEA, INDC(NDS)-0833, 2021). A site's number counts its element's sites in the structure's order.", "At Au1 the isomer shift comes out as +0.39 mm/s.", "At Au2 the isomer shift comes out as +2.68 mm/s.", "By Löwdin's projections in the DFT code, Au1's d orbitals hold 9.79 electrons, and dxy + dx²−y² − (dxz + dyz)/2 − dz² is 0.00, with z along the axis of Vzz; Au2's d orbitals hold 9.60 electrons, and dxy + dx²−y² − (dxz + dyz)/2 − dz² is +0.04, with z along the axis of Vzz. These counts move charge from anions to cations, so they compare only between sites with like neighbours, and to about 0.03 electron. A positive imbalance makes Vzz more positive, but uneven p orbitals, which aren't counted, often outweigh it.", "The isomer shift is against a source in Pt, from the density at the nucleus by a straight line that is fitted to the measured shifts of 12 sites. It misses those by nearly a fifth of their range, so the shift isn't given as a value."]}, "run_times": {"this_property": ["r²SCAN single point with electric field gradients (6 atoms, 3,920 k-points): 1.8 min on 4 vCPUs (Intel Xeon).", "r²SCAN single point with electric field gradients on a coarser k-mesh as a check (6 atoms, 1,800 k-points): 88 s on 4 vCPUs (Intel Xeon).", "r²SCAN single point (6 atoms, 864 k-points): 21 s on 4 vCPUs (AMD EPYC).", "Together these used 14 vCPU-minutes."]}}